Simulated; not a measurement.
{"formula": "Sr2TmNbO6", "space_group": "Imm2", "property": "piezoelectric response", "method": {"name": "r²SCAN, from the Berry phases and stresses of strained cells, the Born charges and the vibrations at Γ, at 0 K", "program": "our DFT code", "known_error": "In our tests of r²SCAN on three crystals like wurtzite, d₃₃ was 2 to 20% from the measured one, and a soft crystal's coefficients, or those whose electrons' and atoms' parts largely cancel, can be much further off; none of those tests used our PAW files with 4f in the core."}, "notes": ["The remaining notes are on the crystal's structure and ground state.", "Tm is calculated as trivalent, with its 4f electrons held in the core, so their moment and levels are left out. Its PAW file is pslibrary's, regenerated with an added f projector that was set by agreement with VASP.", "Tm's empty 4f level may really lie below the conduction band, and narrow the gap.", "The gap in r²SCAN is usually too narrow, unless a real 4f level lies inside it."], "values": {"largest_longitudinal_e_C_per_m2": null, "largest_longitudinal_d_pC_per_N": null, "largest_shear_d_pC_per_N": null, "size_of_hydrostatic_d_pC_per_N": null, "largest_longitudinal_g_mV_m_per_N": null, "largest_thickness_coupling_k2_percent": null, "largest_shear_thickness_coupling_k2_percent": null, "largest_clamped_film_e31f_C_per_m2": null, "largest_harvesting_figure_GPa": null, "e_C_per_m2": null, "d_pC_per_N": null}, "structure": {"cell": {"a": 5.847, "b": 8.267, "c": 5.883}, "sites": [["Sr", "4d", 0, 0.2506, 0], ["Tm", "2a", 0, 0, 0.4759], ["Nb", "2b", 0, 0.5, 0.4731], ["O", "4c", 0.2538, 0, 0.1974], ["O", "4c", 0.2684, 0, 0.7201], ["O", "4d", 0, 0.2611, 0.4546]], "relaxed_in": "r²SCAN", "starting_structure": "a calculated one from the Materials Project"}, "ground_state": {"method": "r²SCAN", "program": "our DFT code", "energy_above_hull_meV_per_atom": 53, "magnetic_order_without_4f_moments": "none"}, "notes_on_the_results": {"notes": ["No reliable coefficients were found. A vibration at Γ is imaginary, at 169i cm⁻¹, so in r²SCAN the crystal would distort, unless zero-point motion or heat holds it. The response to a strain is given only at a minimum. That vibration's kinetic energy is 100% O. Moving the atoms along the vibration at 169i cm⁻¹ would lower the space group to C2.", "The remaining notes are on the crystal's structure and ground state.", "The crystal's relaxation began in space group Pnn2 with 20 atoms in the primitive cell, and ended within 0.03 Å of the higher symmetry of space group Imm2.", "The crystal lies 53 meV per atom above another structure of this formula, one built by analogy with a form of Sr₂LuNbO₆, in space group P2_1/c."]}, "run_times": {"this_property": ["Our DFT code, r²SCAN DFPT Γ-point phonons, permittivity and Born charges with their ground state (10 atoms, 4×4×4 k-mesh, 4×4×4 k-mesh for the field's response in a reduced basis, 8×8×8 k-mesh for the sum of the electric susceptibility): 3.9 min on 16 vCPUs (Intel Xeon)."]}}